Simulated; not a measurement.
{"formula": "ThTa2O7", "space_group": "C2/m", "property": "orbital make-up of the electronic states", "method": {"name": "r²SCAN, with Löwdin's projections of the states", "program": "our DFT code", "known_error": "In our tests on 61 crystals, our DFT code and VASP agreed within 0.05 eV on a centre and 1 point on a share nine times in ten, but another choice of orbitals often changes a share by 10 to 60% of itself, and typically moves a centre by 0.1 eV, or by 0.3 for an early metal's d and 0.7 for a metal's p."}, "notes": ["Our DFT code projects the states on free atoms' orbitals, made orthogonal by Löwdin's method, and our own script averages over energy, so counts and shares are approximate.", "A shell's centre is the mean energy of the middle 80% of its filled states, over all its element's atoms, and its marks are the means around their 10% and 90% points. Its count includes its share of the bonds, so a formally empty shell has one too.", "What a shell has below the lowest energy that is counted, as in the 2s bands of N, O and F, is left out, so its count can be short.", "Energies are from the valence-band top, and states are counted down to −12 eV. A shell may have gaps between its marks, so its centre is a mean and needn't be a level. Weight in a distant band can pull a mark far out, and the centre too.", "The shares of the highest filled and the lowest empty state are means over any states that are degenerate with them. Those within 0.3 eV can differ, since a flatter band nearby can outweigh that state.", "In reality the 5f states of Th are much changed by spin–orbit coupling and by correlation, which are left out, so their figures are only a rough guide.", "The rest of the states lies in shells that aren't named, such as most elements' outer s, or in no orbital, as between the atoms. Most metals' empty p shells aren't projected on, so their neighbours' counts and shares take in part of that weight.", "The d shell of Th is wide enough to take in part of the neighbours' states, so its weight in the filled states can be too high.", "The f shell of Th is empty in the free atom, so its count is mixed in from other states, and its weight in the filled states depends much on the projection.", "These states are calculated without spin–orbit coupling, which would split Ta 5d, Th 5f and Th 6d.", "The remaining notes are on the crystal's structure and ground state.", "In a wide-gap oxide of Ti, V, Nb, Ta, Mo or W, the gap in r²SCAN is typically 0 to 15% below the measured edge of absorption, by our tests."], "values": {"filled_shells": {"Th 6d": {"electrons_per_atom": 1.3, "centre_eV": -3.27, "lower_mark_eV": -4.9, "upper_mark_eV": -1.3}, "Th 5f": {"electrons_per_atom": 0.6, "centre_eV": -1.96, "lower_mark_eV": -4.0, "upper_mark_eV": -0.7}, "Ta 5d": {"electrons_per_atom": 2.3, "centre_eV": -3.97, "lower_mark_eV": -5.5, "upper_mark_eV": -1.9}, "O 2p": {"electrons_per_atom": 4.8, "centre_eV": -2.49, "lower_mark_eV": -5.0, "upper_mark_eV": -0.7}}, "shares_within_0.3_eV_of_the_valence_band_top_percent": {"O 2p": 92, "Ta 5d": 3, "Th 5f": 1, "Th 6d": 1, "the rest": 3}, "shares_within_0.3_eV_of_the_conduction_band_bottom_percent": {"Ta 5d": 93, "O 2p": 4, "Th 6d": 1, "Th 5f": 1, "the rest": 1}, "shares_of_the_highest_filled_state_percent": {"O 2p": 95, "Ta 5d": 1, "Th 5f": 1, "the rest": 3}, "shares_of_the_lowest_empty_state_percent": {"Ta 5d": 97, "O 2p": 2, "Th 6d": 1}}, "structure": {"cell": {"a": 15.49, "b": 3.887, "c": 8.354, "beta": 96.01}, "sites": [["Th", "4i", 0.1877, 0, 0.1671], ["Ta", "4i", 0.3918, 0, 0.5198], ["Ta", "4i", 0.4289, 0, 0.1334], ["O", "4i", 0.0855, 0, 0.8891], ["O", "4i", 0.1069, 0, 0.4347], ["O", "4i", 0.3032, 0, 0.6651], ["O", "4i", 0.3051, 0, 0.0027], ["O", "4i", 0.3326, 0, 0.3073], ["O", "4i", 0.4435, 0, 0.8916], ["O", "4i", 0.4875, 0, 0.3587]], "relaxed_in": "r²SCAN", "starting_structure": "a calculated one from the Materials Project"}, "ground_state": {"method": "r²SCAN", "program": "our DFT code", "energy_above_hull_meV_per_atom": 0, "magnetic_order": "none"}, "run_times": {"this_property": ["Our DFT code, r²SCAN single point with density of states (20 atoms, 147 k-points, 1,575-point k-mesh for the density of states): 59 s on 16 vCPUs (AMD EPYC)."]}}